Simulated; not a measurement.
{"formula": "Ca8RhPd2", "space_group": "Cm", "property": "Bader charges", "method": {"name": "r²SCAN, with Bader's analysis of the density", "program": "our DFT code", "known_error": "In our tests on over 100 crystals, our DFT code's and VASP's mean charges of an element differed by 0.01 e in the median, and by about 0.3 e at most, in perchlorates, where our DFT code's match a calculation with all the electrons."}, "notes": ["Sites are numbered by element in the order of the structure's list, and are given only where an element's atoms differ by 0.05 e or more.", "A Bader charge is not an oxidation state: in a salt it's usually smaller, and in an alloy it also counts how the atoms share the space.", "Our own script averages the atoms' charges, and gives any maximum of the density on a bond between two like atoms of a non-metal or metalloid to those atoms.", "Electrons between the atoms, as in an electride, count as an atom's unless the density has a maximum there."], "values": {"mean_charges_e": {"Ca": 1.09, "Rh": -3.06, "Pd": -2.82}, "charges_of_unlike_sites_e": {"Ca1": 1.18, "Ca2": 1.19, "Ca3": 1.17, "Ca4": 0.91, "Ca5": 1.09}, "mean_basin_volumes_Å3": {"Ca": 20.9, "Rh": 55.5, "Pd": 56.8}}, "structure": {"cell": {"a": 8.629, "b": 12.937, "c": 6.446, "beta": 110.89}, "sites": [["Ca", "2a", 0, 0, 0], ["Ca", "2a", 0.3006, 0, 0.6228], ["Ca", "4b", 0.1377, 0.301, 0.7878], ["Ca", "4b", 0.357, 0.3702, 0.3855], ["Ca", "4b", 0.4397, 0.1337, 0.1781], ["Rh", "2a", 0.6421, 0, 0.0102], ["Pd", "4b", 0.1654, 0.1846, 0.3329]], "relaxed_in": "r²SCAN", "starting_structure": "a calculated one from the Alexandria database"}, "ground_state": {"method": "r²SCAN", "program": "our DFT code", "energy_above_hull_meV_per_atom": 78, "magnetic_order": "none"}, "run_times": {"this_property": ["Our DFT code, r²SCAN single point with Bader charges (11 atoms, 270 k-points): 28 s on 16 vCPUs (AMD EPYC)."]}}